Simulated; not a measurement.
{"subject": "A step of wet etching: the Si–N bond of Si(CH₃)₂(NH₂)–NHSiH₃, attacked in water by water, helped by NH₃, with 3 further water molecules", "context": "The cluster is a free molecule that stands for one site of SiCN, with no lattice to hold it. The etchant is met in ammonia and the SC-1 clean. Clusters and etchants are crossed systematically, so this needn't be a workable etch, and one step's rate isn't a film's etch rate.", "cluster_smiles": "C[Si:1](C)(N)[NH:2][SiH3]", "etchant_smiles": "[OH2:3].N", "numbered_atoms": "1 is the centre, 2 leaves it, and 3 or an atom like it attacks. Protons on N, O, S and halogens are free to move, so the names are of the starting forms.", "total_charge": 0, "method": {"search": "A learned potential (OrbMol-v2), with a correction for the solvent that we fitted to DFT, searched at random for the complexes, intermediates and saddles, with protons passing directly or by way of the other molecules. It kept only paths on which the named etchant breaks the named bond, though a water may bind the centre too, and which leave the cluster's other bonds whole. So an attack by another of the molecules, on another bond or on a capping group may be faster. Most of that search ran on a quicker network that we taught to copy the potential, which then refined the lowest. All structures are closed shells, so no path by way of radicals, or of the solid's own electrons and holes, was searched.", "structures_and_vibrations": "B3LYP-D4 in PySCF, in a C-PCM continuum of water with SMD's radii (but at least 2 Å for metals), then converged the lowest candidates, followed each saddle downhill to both its ends by relaxations in short steps, and gave the vibrations, by differences of its forces. Its basis is def2-SVP on H to F, and def2-TZVP on heavier atoms without the main groups' f functions, with diffuse functions on N, chalcogens and halogens. Every structure, vibration and energy here is from DFT or beyond. ", "energies": "Final energies are single points by PySCF, in the def2-TZVPD basis with density fitting, in SMD's continuum of water at 25 °C, with SMD18's radii for Br and I and at least 2 Å for each metal. Elements past Kr have def2's scalar-relativistic core potentials, and there is no other relativity, no spin–orbit coupling and no counterpoise correction. The second continuum is C-PCM, with 1.2 times the van der Waals radii (1.32 Å for H, and at least 2.4 Å for metals) and no surface tensions. The values in a vacuum are on the same structures. There most ions with two or more negative charges don't bind their last electrons, which only the basis holds in. CCSD(T) is a composite estimate of its basis limit in a vacuum, with ωB97M-V's solvation energy added: Hartree–Fock in quadruple zeta, MP2's correlation extrapolated from triple and quadruple zeta (both by PySCF), and Psi4's DLPNO-CCSD(T) less its local MP2 in triple zeta, with its normal cut-offs, but for a tight one on pairs and looser ones on triples. The bases are jun-cc-pV(n+d)Z for H, B to F and Al to Cl, cc-pwCVnZ for the d block, and aug-cc-pwCVnZ less its highest diffuse shell for the heavier p block, with core potentials from Cu on. The d block's outer cores and the heavier p block's d shells are correlated, and other cores are frozen. On 14 small reactions of ours, the local approximation was 0.014 eV (0.6% of their mean size) from canonical CCSD(T) on average, and at most 0.04 eV (3%), and bound every complex a little too weakly.", "charges_and_bond_orders": "Charges, Wiberg's bond orders (both in intrinsic atomic orbitals) and frontier levels are ωB97M-V's in SMD. Atoms are numbered by their lines in that point's own structure, and angles are in degrees.", "free_energies": "A free energy adds to each method's energy the zero-point and thermal terms of a rigid rotor and harmonic oscillator, with Grimme's free-rotor entropy for soft modes, at 1 mol/L. Each state is the lowest arrangement that was found for it, with no symmetry number or entropy of conformers, so values are for one bond. Changes of conformer and of hydrogen bonds, the moves of protons away from an intermediate's centre or within the reactants' and products' complexes, and a metal's uptake of water are all taken to be fast.", "barriers_and_rates": "The barrier is the largest rise in free energy along the path, from the separate reactants, their complex, or any intermediate that is reached before that rise's top. B3LYP-D4, with estimated thermal terms, judges which minima off the path are so reached. But where such a minimum seemed deep enough to raise the barrier, and its way in lay within about 30 kJ/mol of that top, ωB97M-V at 25 °C settles it for all methods. Every method's barrier is along the path that is lowest by ωB97M-V, which needn't be its own lowest. Rates are Eyring's, with no tunnelling or recrossing. The continuum is that of pure water at 25 °C at every temperature, which is a rough stand-in for a hot or concentrated bath, and its own entropy is counted in the energy. Bringing molecules together costs a gas's entropy here, so a barrier from the separate reactants probably grows too fast with temperature, by roughly 15 kJ/mol in 100 K, and these rates give no reliable activation energy."}, "known_errors": "These calculations missed their check against measurements, in every method. On 31 measured rates of molecules in water, ωB97M-V's barriers are 13 kJ/mol (17%) off on average, which is over a hundredfold in rate. It orders 49 of 53 clearly different pairs of molecules' rates rightly, but its differences are about as far off as the measured ones are large. Against 19 etch rates of Si, Ge and their compounds, each taken as one site's barrier, it's 27 kJ/mol (30%) off, and orders only 16 of 21 clear pairs rightly, so it doesn't predict selectivities. Its 22 activation energies are 30 kJ/mol (51%) too low on average. No molecule tested an oxidation, fluoride's attack on Si, or any bond of Si or Ge but Si–O, and nothing tested HfO₂, ZrO₂, a low-k film or any III–V compound but AlN. For Si–N bonds, ωB97M-V's barriers are 38 kJ/mol (40%) too low on average against six etch rates of silicon nitride, and they wrongly make it faster than silica in dilute HF. Water's own path also runs in such a bath, so a barrier above water's doesn't mean that this etchant slows the step. In our own tests, three new searches in place of the one, with an earlier and less thorough way of following them up, moved 102 barriers by 4 kJ/mol (6%) on average, 13 of them by over 10, and by at most 26. Converging and vibrating the structures again in a triple-zeta basis on every atom moved 21 smaller cases' barriers by 1.2 kJ/mol (1.4%) on average, and by at most 4. The forces leave out the grid's response. Adding it, on a finer grid, moved 34 structures' free energies by 0.3 kJ/mol on average (0.4% of a typical barrier), and by at most 3.", "separate_reactants": {"about": "The zero of every level is the cluster alone at 1 mol/L, and the etchant together with its waters at 1 mol/L, each in the continuum.", "cluster": {"centre": "Si2", "centre's_charge": 1.62, "centre's_neighbours": [{"atoms": "Si2–N5", "group": "NH(Si), which leaves", "length_ang": 1.748, "bond_order": 0.73, "charge": -1.2, "hydrogen_bonds_accepted": 0}, {"atoms": "Si2–C1", "group": "CH₃", "length_ang": 1.865, "bond_order": 0.81, "charge": -0.91, "angle_from_the_leaving_atom": 110}, {"atoms": "Si2–C3", "group": "CH₃", "length_ang": 1.864, "bond_order": 0.81, "charge": -0.91, "angle_from_the_leaving_atom": 109}, {"atoms": "Si2–N4", "group": "NH₂", "length_ang": 1.728, "bond_order": 0.83, "charge": -1.04, "hydrogen_bonds_accepted": 0, "angle_from_the_leaving_atom": 109}], "highest_filled_eV": -9.219, "lowest_empty_eV": 0.959, "imaginary_modes_counted_as_real_per_cm": ["16i"]}, "etchant_with_its_waters": {"molecules": "NH₃ + 4 H₂O", "highest_filled_eV": -10.638, "imaginary_modes_counted_as_real_per_cm": ["34i"]}}, "mechanism": "associative: the centre takes a new group, and the bond breaks afterwards", "lowest_path_found": [{"point": "the reactants' complex", "molecules": "Si₂C₂H₁₂N₂ + NH₃ + 4 H₂O", "free_energy_at_25_C_kJ_per_mol": {"ωB97M-V": 21.1, "PBE0-D3(BJ)": 15.0, "r²SCAN-D4": 16.4, "LC-ωPBE-D3(BJ)": 18.3, "ωB97M-V in C-PCM": 32.3}, "energy_without_thermal_terms_by_ωB97M-V_kJ_per_mol": -42.2, "centre": "Si2", "centre's_charge": 1.6, "centre's_neighbours": [{"atoms": "Si2–N5", "group": "NH(Si), which leaves", "length_ang": 1.744, "bond_order": 0.77, "charge": -1.16, "hydrogen_bonds_accepted": 1}, {"atoms": "Si2–C1", "group": "CH₃", "length_ang": 1.862, "bond_order": 0.82, "charge": -0.91, "angle_from_the_leaving_atom": 113}, {"atoms": "Si2–C3", "group": "CH₃", "length_ang": 1.864, "bond_order": 0.82, "charge": -0.91, "angle_from_the_leaving_atom": 107}, {"atoms": "Si2–N4", "group": "NH₂", "length_ang": 1.751, "bond_order": 0.78, "charge": -0.99, "hydrogen_bonds_accepted": 1, "angle_from_the_leaving_atom": 105}]}, {"point": "saddle 1", "what": "Between the two ends of its descents, Si2–O10 forms and H29 moves from O10 to O9.", "unstable_mode_per_cm": "62i", "that_mode_mostly_changes": ["Si2–O10"], "free_energy_at_25_C_kJ_per_mol": {"ωB97M-V": 88.0, "PBE0-D3(BJ)": 84.6, "r²SCAN-D4": 79.7, "LC-ωPBE-D3(BJ)": 83.9, "ωB97M-V in C-PCM": 102.4}, "energy_without_thermal_terms_by_ωB97M-V_kJ_per_mol": 27.4, "centre": "Si2", "centre's_charge": 1.6, "centre's_neighbours": [{"atoms": "Si2–N5", "group": "NH(Si), which leaves", "length_ang": 1.73, "bond_order": 0.81, "charge": -1.16, "hydrogen_bonds_accepted": 1}, {"atoms": "Si2–C1", "group": "CH₃", "length_ang": 1.853, "bond_order": 0.87, "charge": -0.9, "angle_from_the_leaving_atom": 116}, {"atoms": "Si2–C3", "group": "CH₃", "length_ang": 1.854, "bond_order": 0.85, "charge": -0.9, "angle_from_the_leaving_atom": 119}, {"atoms": "Si2–N4", "group": "NH₃", "length_ang": 1.866, "bond_order": 0.58, "charge": -0.78, "hydrogen_bonds_accepted": 0, "angle_from_the_leaving_atom": 99}, {"atoms": "Si2–O10", "group": "OH₂", "length_ang": 2.871, "bond_order": 0.07, "charge": -0.81, "hydrogen_bonds_accepted": 0, "angle_from_the_leaving_atom": 75}], "other_imaginary_modes_counted_as_real_per_cm": ["24i"]}, {"point": "intermediate 1", "what": "an adduct", "molecules": "Si₂C₂H₁₄N₂O + NH₃ + 3 H₂O", "free_energy_at_25_C_kJ_per_mol": {"ωB97M-V": 14.0, "PBE0-D3(BJ)": 18.3, "r²SCAN-D4": 12.2, "LC-ωPBE-D3(BJ)": 16.9, "ωB97M-V in C-PCM": 21.7}, "energy_without_thermal_terms_by_ωB97M-V_kJ_per_mol": -57.3, "centre": "Si2", "centre's_charge": 1.59, "centre's_neighbours": [{"atoms": "Si2–N5", "group": "NH(Si), which leaves", "length_ang": 1.749, "bond_order": 0.77, "charge": -1.17, "hydrogen_bonds_accepted": 0}, {"atoms": "Si2–C1", "group": "CH₃", "length_ang": 1.88, "bond_order": 0.81, "charge": -0.89, "angle_from_the_leaving_atom": 119}, {"atoms": "Si2–C3", "group": "CH₃", "length_ang": 1.883, "bond_order": 0.81, "charge": -0.9, "angle_from_the_leaving_atom": 118}, {"atoms": "Si2–N4", "group": "NH₃", "length_ang": 2.287, "bond_order": 0.27, "charge": -0.79, "hydrogen_bonds_accepted": 0, "angle_from_the_leaving_atom": 84}, {"atoms": "Si2–O10", "group": "OH", "length_ang": 1.774, "bond_order": 0.56, "charge": -0.86, "hydrogen_bonds_accepted": 2, "angle_from_the_leaving_atom": 95}]}, {"point": "saddle 2", "what": "Between the two ends of its descents, Si2–N5 breaks, H25 moves from O7 to O11 and H34 moves from O11 to N5.", "unstable_mode_per_cm": "1030i", "that_mode_mostly_changes": ["O11–H34", "N5–H34"], "free_energy_at_25_C_kJ_per_mol": {"ωB97M-V": 62.3, "PBE0-D3(BJ)": 56.8, "r²SCAN-D4": 47.1, "LC-ωPBE-D3(BJ)": 59.9, "ωB97M-V in C-PCM": 67.4}, "energy_without_thermal_terms_by_ωB97M-V_kJ_per_mol": -1.2, "centre": "Si2", "centre's_charge": 1.59, "centre's_neighbours": [{"atoms": "Si2–N5", "group": "NH₂(Si), which leaves", "length_ang": 1.979, "bond_order": 0.48, "charge": -1.04, "hydrogen_bonds_accepted": 0}, {"atoms": "Si2–C1", "group": "CH₃", "length_ang": 1.881, "bond_order": 0.81, "charge": -0.9, "angle_from_the_leaving_atom": 94}, {"atoms": "Si2–C3", "group": "CH₃", "length_ang": 1.877, "bond_order": 0.82, "charge": -0.9, "angle_from_the_leaving_atom": 96}, {"atoms": "Si2–N4", "group": "NH₃", "length_ang": 2.075, "bond_order": 0.38, "charge": -0.77, "hydrogen_bonds_accepted": 0, "angle_from_the_leaving_atom": 172}, {"atoms": "Si2–O7", "group": "OH", "length_ang": 1.686, "bond_order": 0.73, "charge": -0.93, "hydrogen_bonds_accepted": 0, "angle_from_the_leaving_atom": 90}], "other_changing_bonds": [{"atoms": "N5–H34", "length_ang": 1.249, "bond_order": 0.48}, {"atoms": "O11–H34", "length_ang": 1.271, "bond_order": 0.38}], "other_imaginary_modes_counted_as_real_per_cm": ["28i"]}, {"point": "the products' complex", "molecules": "SiC₂H₉NO + SiH₅N + NH₃ + 3 H₂O", "free_energy_at_25_C_kJ_per_mol": {"ωB97M-V": -7.0, "PBE0-D3(BJ)": -13.5, "r²SCAN-D4": -16.9, "LC-ωPBE-D3(BJ)": -7.9, "ωB97M-V in C-PCM": -1.9}, "energy_without_thermal_terms_by_ωB97M-V_kJ_per_mol": -64.9, "centre": "Si2", "centre's_charge": 1.67, "centre's_neighbours": [{"atoms": "Si2–N5", "group": "NH₂(Si), which leaves", "length_ang": 3.949, "bond_order": 0, "charge": -1.01, "hydrogen_bonds_accepted": 1}, {"atoms": "Si2–C1", "group": "CH₃", "length_ang": 1.858, "bond_order": 0.83, "charge": -0.92}, {"atoms": "Si2–C3", "group": "CH₃", "length_ang": 1.864, "bond_order": 0.8, "charge": -0.93}, {"atoms": "Si2–N4", "group": "NH₂", "length_ang": 1.753, "bond_order": 0.77, "charge": -1.01, "hydrogen_bonds_accepted": 1}, {"atoms": "Si2–O10", "group": "OH", "length_ang": 1.657, "bond_order": 0.75, "charge": -0.9, "hydrogen_bonds_accepted": 2}]}], "barrier": {"at_25_C_kJ_per_mol": {"ωB97M-V": 88.0, "PBE0-D3(BJ)": 84.6, "r²SCAN-D4": 79.7, "LC-ωPBE-D3(BJ)": 83.9, "ωB97M-V in C-PCM": 102.4}, "range_over_the_methods_kJ_per_mol": 22.7, "that_range_as_percent_of_ωB97M-V's_barrier": 26, "by_ωB97M-V_it_runs": "from the separate reactants to saddle 1", "its_parts_by_ωB97M-V_kJ_per_mol": {"energy_in_a_vacuum": 138.9, "the_continuum": -111.5, "zero_point_energy": 7.2, "thermal_enthalpy": -1.0, "minus_T_times_entropy": 54.3}, "the_same_rise_by_the_structures'_B3LYP-D4_kJ_per_mol": 82.3}, "rates": [{"celsius": 25, "barrier_by_ωB97M-V_kJ_per_mol": 88.0, "log10_of_the_rate_per_second_with_1_mol_per_L_of_etchant": {"ωB97M-V": -2.6, "PBE0-D3(BJ)": -2.0, "r²SCAN-D4": -1.2, "LC-ωPBE-D3(BJ)": -1.9, "ωB97M-V in C-PCM": -5.1}, "log10_of_the_dilute_rate_constant_from_the_separate_reactants_by_ωB97M-V_L_per_mol_s": -2.6}, {"celsius": 80, "barrier_by_ωB97M-V_kJ_per_mol": 98.8, "log10_of_the_rate_per_second_with_1_mol_per_L_of_etchant": {"ωB97M-V": -1.8, "PBE0-D3(BJ)": -1.2, "r²SCAN-D4": -0.5, "LC-ωPBE-D3(BJ)": -1.1, "ωB97M-V in C-PCM": -3.9}}], "net_reaction": {"about": "That bond's reaction with the neutral reagent, between separate molecules in the continuum with no explicit water, each at 1 mol/L but for water, which is pure. Against eight measured equilibria, ωB97M-V's net reactions are 28 kJ/mol (109%) too favourable for the four in which HF replaces a borate's OH, and 6 (47%) off on average for the rest.", "smiles": "C[Si](C)(N)N[SiH3] + O >> C[Si](C)(N)O + N[SiH3]", "free_energy_at_25_C_kJ_per_mol": {"ωB97M-V": -42.0, "PBE0-D3(BJ)": -37.7, "r²SCAN-D4": -43.4, "LC-ωPBE-D3(BJ)": -37.1, "CCSD(T)": -40.1, "ωB97M-V in C-PCM": -45.1}, "energy_without_thermal_terms_by_ωB97M-V_kJ_per_mol": -28.7}, "other_saddles_or_held_points": {"about": "These are the structures' own B3LYP-D4 energies, with no thermal terms, above the reactants' complex. None is on the paths above.", "list": [{"between": ["the products' complex", "an adduct"], "is_a_saddle": true, "energy_kJ_per_mol": 34.4, "changing_bonds_ang": ["Si–N 2.17", "O–H 1.16", "O–H 1.26"]}, {"between": ["intermediate 1", "an adduct"], "is_a_saddle": true, "energy_kJ_per_mol": 53.3, "changing_bonds_ang": ["N–H 1.27", "O–H 1.25"]}, {"between": ["an adduct", "a side reaction's product"], "is_a_saddle": true, "energy_kJ_per_mol": 65.0, "changing_bonds_ang": ["Si–N 2.12", "N–H 1.34", "O–H 1.17"]}, {"between": ["the reactants' complex", "an adduct"], "is_a_saddle": true, "energy_kJ_per_mol": 69.8, "changing_bonds_ang": ["Si–O 2.37", "N–H 1.07"]}, {"between": ["intermediate 1", "an adduct"], "is_a_saddle": true, "energy_kJ_per_mol": 78.2, "changing_bonds_ang": ["Si–O 1.95", "O–H 1.43", "O–H 1.07", "O–H 1.31", "O–H 1.13"]}, {"between": ["the products' complex", "an adduct"], "is_a_saddle": true, "energy_kJ_per_mol": 78.3, "changing_bonds_ang": ["Si–N 2.03", "N–H 1.41", "N–H 1.22"]}, {"between": ["the reactants' complex", "an adduct"], "is_a_saddle": true, "energy_kJ_per_mol": 79.5, "changing_bonds_ang": ["Si–O 2.08", "N–H 1.21", "O–H 1.31"]}, {"between": ["intermediate 1", "an adduct"], "is_a_saddle": true, "energy_kJ_per_mol": 86.2, "changing_bonds_ang": ["N–H 1.35", "N–H 1.26"]}]}, "starts_in_the_search": 9437, "series": ["Si–NHSiH₃, with NH₂ or CH₃ on the centre, in which what changes is the number of CH₃ groups on the centre", "Si(CH₃)₂(NH₂)–NHSiH₃ with each etchant"], "structures_ang": {"the separate cluster": ["C 0.897 -0.432 -1.919", "Si -0.226 0.006 -0.495", "C -1.504 1.267 -0.995", "N -1.025 -1.435 0.025", "N 0.718 0.642 0.831", "Si 0.964 -0.075 2.375", "H 0.323 -0.764 -2.800", "H 1.501 0.442 -2.215", "H 1.592 -1.239 -1.634", "H -2.058 0.946 -1.892", "H -2.231 1.432 -0.182", "H -1.025 2.236 -1.218", "H -0.502 -2.303 0.130", "H -1.777 -1.390 0.711", "H 1.195 1.532 0.678", "H 1.566 -1.434 2.292", "H 1.887 0.795 3.150", "H -0.295 -0.225 3.157"], "the reactants' complex": ["C -2.452 0.504 0.863", "Si -1.016 1.379 0.062", "C -1.603 2.633 -1.186", "N -0.070 2.056 1.370", "N 0.062 0.285 -0.764", "Si -0.013 -0.249 -2.412", "O 1.323 -2.142 1.147", "N -1.098 -2.986 0.104", "O 3.478 -1.466 -0.348", "O 2.862 1.253 -0.648", "O 0.841 -0.068 2.936", "H -2.099 -0.266 1.568", "H -3.079 0.013 0.101", "H -3.087 1.213 1.420", "H -2.196 2.162 -1.987", "H -0.756 3.163 -1.652", "H -2.245 3.381 -0.691", "H 0.759 2.587 1.094", "H -0.595 2.625 2.038", "H 0.447 -0.437 -0.147", "H -1.288 -0.938 -2.758", "H 0.126 0.910 -3.326", "H 1.100 -1.201 -2.642", "H 0.441 -2.453 0.783", "H 3.392 -1.878 -1.221", "H -1.038 -3.249 -0.883", "H -1.487 -3.794 0.595", "H -1.797 -2.242 0.166", "H 3.185 0.329 -0.547", "H 2.662 -1.743 0.148", "H 0.548 0.718 2.388", "H 1.892 1.126 -0.705", "H 1.123 -1.429 1.798", "H 1.679 0.205 3.338"], "saddle 1": ["C -1.370 2.279 -1.166", "Si -0.770 0.991 0.023", "C 0.979 1.177 0.609", "N -1.677 1.436 1.592", "N -1.400 -0.603 -0.211", "Si -1.899 -1.411 -1.670", "O 1.016 -2.385 0.473", "N -0.959 -0.545 3.467", "O 2.482 -1.497 -1.518", "O 0.541 0.029 -2.343", "O 4.519 -0.055 -0.783", "H -1.097 3.277 -0.785", "H -2.467 2.234 -1.254", "H -0.937 2.163 -2.169", "H 1.705 1.034 -0.201", "H 1.201 0.452 1.407", "H 1.113 2.191 1.021", "H -1.413 2.362 1.949", "H -2.698 1.446 1.476", "H -1.868 -0.987 0.613", "H -2.316 -0.458 -2.723", "H -0.887 -2.342 -2.220", "H -3.082 -2.232 -1.290", "H 0.216 -1.842 0.350", "H 1.609 -2.090 -0.293", "H -0.995 -0.268 4.451", "H -1.535 -1.387 3.380", "H 0.005 -0.832 3.278", "H 1.315 -0.566 -2.055", "H 2.718 -2.176 -2.165", "H -1.450 0.723 2.362", "H 0.953 0.842 -2.666", "H 3.736 -0.643 -1.068", "H 4.709 -0.318 0.128"], "intermediate 1": ["C 0.685 0.383 1.326", "Si -1.003 0.574 0.522", "C -1.892 2.230 0.645", "N -1.755 0.311 2.665", "N -1.962 -0.851 0.194", "Si -2.105 -1.726 -1.282", "O 3.697 1.031 -1.599", "N 1.826 -2.759 -0.073", "O 1.747 -0.791 -2.020", "O -0.384 0.731 -1.133", "O 1.501 2.807 -1.307", "H 1.498 0.376 0.586", "H 0.740 -0.554 1.902", "H 0.872 1.212 2.029", "H -1.903 2.764 -0.318", "H -1.392 2.880 1.383", "H -2.935 2.103 0.976", "H -2.773 0.358 2.746", "H -1.462 -0.576 3.085", "H -2.514 -1.237 0.957", "H -0.862 -2.424 -1.705", "H -3.152 -2.764 -1.079", "H -2.526 -0.874 -2.428", "H 3.030 0.302 -1.734", "H 4.104 0.843 -0.740", "H 1.857 -3.723 -0.412", "H 2.603 -2.653 0.584", "H 0.966 -2.666 0.472", "H 0.957 -0.263 -1.753", "H 1.798 -1.520 -1.333", "H -1.381 1.053 3.261", "H -1.030 1.022 -1.793", "H 2.334 2.295 -1.388", "H 0.814 2.106 -1.235"], "saddle 2": ["C -1.531 0.124 0.319", "Si -0.290 0.782 -0.932", "C -0.773 2.271 -1.967", "N -1.135 -0.498 -2.330", "N 0.718 1.810 0.426", "Si 1.810 3.115 -0.011", "O 1.116 -0.065 -1.316", "N -1.081 -2.449 3.076", "O 0.971 -2.601 1.195", "O -0.438 -3.168 -1.074", "O 2.078 -0.132 1.242", "H -1.267 -0.909 0.594", "H -2.544 0.097 -0.114", "H -1.573 0.715 1.246", "H 0.095 2.634 -2.543", "H -1.578 2.057 -2.686", "H -1.104 3.100 -1.320", "H -0.687 -0.411 -3.246", "H -2.138 -0.355 -2.473", "H 0.066 2.134 1.148", "H 2.750 3.387 1.108", "H 2.590 2.704 -1.200", "H 1.073 4.366 -0.311", "H -0.993 -1.469 -2.014", "H 1.724 -0.159 -0.549", "H -1.985 -2.643 2.639", "H -1.004 -3.078 3.878", "H -1.140 -1.500 3.454", "H 0.250 -2.556 1.887", "H 1.414 -1.711 1.231", "H 0.158 -3.676 -1.643", "H 0.109 -2.939 -0.275", "H 2.934 0.119 1.615", "H 1.407 0.905 0.945"], "the products' complex": ["C -2.498 1.530 -0.374", "Si -0.757 1.781 0.224", "C -0.633 3.189 1.439", "N 0.259 2.028 -1.183", "N -0.871 -2.043 -0.753", "Si -0.001 -3.456 -0.248", "O -1.691 -1.091 2.735", "N 2.318 -0.236 1.018", "O 3.100 -1.083 -1.942", "O -0.252 0.382 0.955", "O 0.534 -0.400 -2.598", "H -2.872 2.434 -0.883", "H -3.172 1.315 0.471", "H -2.556 0.688 -1.082", "H -0.970 4.135 0.983", "H 0.409 3.325 1.773", "H -1.254 2.998 2.330", "H 1.229 2.283 -0.989", "H -0.104 2.705 -1.858", "H -1.832 -2.185 -1.069", "H 0.010 -4.425 -1.372", "H 1.385 -3.046 0.078", "H -0.566 -4.151 0.944", "H -1.171 -0.524 2.114", "H -1.734 -0.579 3.556", "H 2.648 -0.508 0.084", "H 2.915 0.529 1.338", "H 2.498 -1.028 1.639", "H 2.170 -0.858 -2.208", "H 3.100 -2.047 -1.846", "H -0.844 -1.249 -0.103", "H 0.756 0.154 0.990", "H 0.022 -1.038 -2.038", "H 0.425 0.470 -2.123"]}, "run_times": ["search by a learned potential (OrbMol-v2) plus a model of solvation (34 atoms): 758 s on 32 vCPUs (Intel Xeon).", "convergence of saddles, with the descents to their ends, by B3LYP-D4 in C-PCM water, in PySCF, 9 runs (34 atoms): 500 to 2,132 s each on 8 vCPUs (AMD EPYC, Intel Xeon).", "relaxation of the lowest candidates by B3LYP-D4 in C-PCM water, in PySCF, 3 runs (34 atoms): 487 to 547 s each on 8 vCPUs (AMD EPYC, Intel Xeon).", "vibrations by B3LYP-D4 in C-PCM water, in PySCF, 5 runs (34 atoms): 654 to 1,127 s each on 32 vCPUs (AMD EPYC, Intel Xeon).", "def2-TZVPD single points in PySCF, in four functionals in SMD water, and in ωB97M-V also in C-PCM and a vacuum, 11 runs (34 atoms): 681 to 1,237 s each on 8 vCPUs (AMD EPYC, Intel Xeon).", "search by a learned potential (OrbMol-v2) plus a model of solvation, 3 runs (14 to 18 atoms): 129 to 433 s each on 16 vCPUs (AMD EPYC).", "relaxation of the lowest candidates by B3LYP-D4 in C-PCM water, in PySCF, 5 runs (3 to 18 atoms): 17 to 353 s each on 4 vCPUs (AMD EPYC, Intel Xeon).", "vibrations by B3LYP-D4 in C-PCM water, in PySCF (18 atoms): 185 s on 16 vCPUs (Intel Xeon).", "vibrations by B3LYP-D4 in C-PCM water, in PySCF, 4 runs (3 to 16 atoms): 7 to 267 s each on 4 vCPUs (AMD EPYC).", "search by a learned potential (OrbMol-v2) plus a model of solvation, 2 runs (3 to 7 atoms): 10 to 22 s each on 4 vCPUs (AMD EPYC).", "def2-TZVPD single points in PySCF, in four functionals in SMD water, and in ωB97M-V also in C-PCM and a vacuum, 5 runs (3 to 18 atoms): 18 to 236 s each on 4 vCPUs (AMD EPYC)."]}